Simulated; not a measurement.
{"formula": "TlYOSe", "space_group": "P4/nmm", "property": "spin–orbit splittings at the band edges", "method": {"name": "r²SCAN with spin–orbit coupling", "program": "dft", "known_error": "In our tests on 11 semiconductors with no atom heavier than tellurium, r²SCAN's split-off energies were typically 5% under the measured ones (in Carrier and Wei, arXiv:cond-mat/0403409), while its gaps are usually too narrow, and its spin splittings have had only one test against measurement (Sakano et al., arXiv:1205.3005)."}, "notes": ["The bands, and so the gap, were made self-consistent with spin–orbit coupling, with no atom moved.", "The crystal has an inversion, which with time reversal keeps every level twofold, so no band's spins are split.", "Coordinates of k are in the reciprocal axes of the conventional cell.", "The remaining notes are on the crystal's structure and ground state.", "Without spin–orbit coupling, a narrow gap in r²SCAN+rVV10 of a compound of Sb, Te, Hg or Tl can be too wide as well as too narrow.", "With spin–orbit coupling a gap in r²SCAN+rVV10 is usually too narrow, so it needn't be nearer the real one than the gap without."], "structure": {"origin_choice": 2, "cell": {"a": 3.812, "c": 12.034}, "sites": [["Tl", "2c", 0.25, 0.25, 0.3883], ["Y", "2c", 0.25, 0.25, 0.0935], ["O", "2a", 0.75, 0.25, 0], ["Se", "2c", 0.25, 0.25, 0.754]], "relaxed_in": "r²SCAN+rVV10", "starting_structure": "a calculated one from the Open Quantum Materials Database"}, "values": {"r²SCAN_gap_without_the_coupling_eV": 1.06, "r²SCAN_gap_with_the_coupling_eV": 0.83, "valence_top_at": "near k = (0.11, 0.11, 0.5)", "conduction_bottom_at": "near k = (0.4, 0.4, 0.01)", "valence_spin_splitting_meV": 0, "valence_spin_splitting_coefficient_α_eV_Å": 0, "conduction_spin_splitting_meV": 0, "conduction_spin_splitting_coefficient_α_eV_Å": 0}, "ground_state": {"method": "r²SCAN+rVV10", "program": "dft", "energy_above_hull_meV_per_atom": 48, "magnetic_order": "none"}, "notes_on_the_results": {"notes": ["Without the coupling, neither edge is a threefold level that lies clear of the other bands, so no split-off energy is given.", "The remaining notes are on the crystal's structure and ground state.", "The crystal's relaxation began in space group C2 with 8 atoms in the primitive cell, and ended within 0.03 Å of the higher symmetry of space group P4/nmm."]}, "run_times": {"this_property": ["r²SCAN single point, 2 runs (8 atoms): 4 s (50 k-points) and 10 s (200 k-points) on 4 vCPUs (AMD EPYC).", "r²SCAN single point with band energies, 2 runs (8 atoms, 50 k-points): 10 s (bands at 57 k-points) and 11 s (bands at 88 k-points) on 4 vCPUs (AMD EPYC).", "r²SCAN+SOC single point with band energies (8 atoms, 50 k-points, with a search for the band edges over many further k-points): 17 s on 16 vCPUs (Intel Xeon).", "Together these used 6.9 vCPU-minutes."]}}